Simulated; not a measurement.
{"formula": "C13H10ClN3OS", "space_group": "P-1", "property": "spin–orbit splittings at the band edges", "method": {"name": "r²SCAN with spin–orbit coupling", "program": "dft", "known_error": "In our tests on 11 semiconductors with no atom heavier than tellurium, r²SCAN's split-off energies were typically 5% under the measured ones (in Carrier and Wei, arXiv:cond-mat/0403409), while its gaps are usually too narrow, and its spin splittings have had only one test against measurement (Sakano et al., arXiv:1205.3005)."}, "notes": ["The bands, and so the gap, were made self-consistent with spin–orbit coupling, with no atom moved.", "The crystal has an inversion, which with time reversal keeps every level twofold, so no band's spins are split.", "Coordinates of k are in the reciprocal axes of the conventional cell.", "The remaining notes are on the crystal's structure and ground state.", "In a crystal of molecules, the gap in r²SCAN+rVV10 was typically 35 to 45% narrower than by G₀W₀ in our tests."], "values": {"r²SCAN_gap_without_the_coupling_eV": 2.9, "r²SCAN_gap_with_the_coupling_eV": 2.9, "valence_top_at": "Γ", "conduction_bottom_at": "near k = (0.5, −0.33, 0.17)", "valence_spin_splitting_meV": 0, "valence_spin_splitting_coefficient_α_eV_Å": 0, "conduction_spin_splitting_meV": 0, "conduction_spin_splitting_coefficient_α_eV_Å": 0}, "structure": {"cell": {"a": 8.338, "b": 9.191, "c": 10.166, "alpha": 97.98, "beta": 112.2, "gamma": 113.33}, "sites": [["C", "2i", 0.0036, 0.0705, 0.3585], ["C", "2i", 0.0455, 0.2021, 0.7767], ["C", "2i", 0.0777, 0.7233, 0.2025], ["C", "2i", 0.1338, 0.635, 0.295], ["C", "2i", 0.1396, 0.7415, 0.0935], ["C", "2i", 0.2458, 0.7533, 0.7224], ["C", "2i", 0.2493, 0.5664, 0.2779], ["C", "2i", 0.2535, 0.6722, 0.0745], ["C", "2i", 0.2901, 0.9017, 0.6887], ["C", "2i", 0.3081, 0.5843, 0.1673], ["C", "2i", 0.3549, 0.6738, 0.7171], ["C", "2i", 0.4395, 0.963, 0.6485], ["C", "2i", 0.5037, 0.7451, 0.6778], ["H", "2i", 0.0883, 0.6224, 0.3817], ["H", "2i", 0.1294, 0.7038, 0.7534], ["H", "2i", 0.2198, 0.0192, 0.3519], ["H", "2i", 0.2764, 0.1215, 0.7595], ["H", "2i", 0.2921, 0.4989, 0.3512], ["H", "2i", 0.3003, 0.688, -0.0108], ["H", "2i", 0.3262, 0.5591, 0.7442], ["H", "2i", 0.397, 0.5304, 0.1521], ["H", "2i", 0.4059, 0.3116, 0.3275], ["H", "2i", 0.4753, 0.0774, 0.6198], ["O", "2i", 0.2269, 0.2844, 0.8356], ["N", "2i", 0.0673, 0.9626, 0.3169], ["N", "2i", 0.1941, 0.9945, 0.7018], ["N", "2i", 0.4553, 0.1138, 0.3563], ["S", "2i", 0.1717, 0.2652, 0.4798], ["Cl", "2i", 0.0774, 0.8579, 0.9827]], "relaxed_in": "r²SCAN+rVV10", "starting_structure": "a measured one from the Crystallography Open Database"}, "ground_state": {"method": "r²SCAN+rVV10", "program": "dft", "energy_above_hull_meV_per_atom": 263, "magnetic_order": "none"}, "notes_on_the_results": {"notes": ["Without the coupling, the valence edge at Γ has three levels within 287 meV. With it, the second pair of levels there lies 89 meV lower than the first, and the third 290 meV lower. The closest fit to one threefold level has a split-off energy of 27 meV. That doesn't count as a value, since unrelated levels can fit so small an energy by chance.", "Without the coupling, the conduction edge isn't a threefold level that lies clear of the other bands, so it gets no split-off energy.", "The remaining notes are on the crystal's structure and ground state.", "Its volume ends 7% smaller than in the measured structure from which it began. The calculation leaves out thermal and zero-point expansion."]}, "run_times": {"this_property": ["r²SCAN single point, 2 runs (58 atoms): 19 s (3×3×3 k-mesh) and 35 s (80 k-points) on 16 vCPUs (Intel Xeon).", "r²SCAN single point with band energies, 3 runs (58 atoms, 3×3×3 k-mesh): from 22 s (bands at 15 k-points) to 50 s (bands at 97 k-points) on 16 vCPUs (Intel Xeon), summing to 98 s.", "r²SCAN+SOC single point with band energies (58 atoms, 3×3×3 k-mesh, with a search for the band edges over many further k-points): 21 s on 16 vCPUs (AMD EPYC).", "Together these used 46 vCPU-minutes."]}}